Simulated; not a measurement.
{"formula": "ZrIrAs", "space_group": "F-43m", "property": "elastic stiffness", "method": {"name": "r²SCAN, from the stresses under strains of about 1% with the atoms relaxed, at 0 K", "program": "dft", "known_error": "In our tests of r²SCAN on semiconductors and insulators without moments, the bulk modulus was typically 6% from the measured one (167 crystals), and the shear modulus 4%, mostly too high (57)."}, "notes": ["The constants are the independent ones, in Voigt's notation.", "The first three moduli are a polycrystal's, as Hill's means of Reuss's and Voigt's bounds, and they give the sound speeds and the Debye temperature. The hydrostatic bulk modulus is a single crystal's, in the limit of zero pressure. The minimum conductivity is Cahill's estimate of what vibrations alone would carry in the same solid fully disordered, at high temperature, and isn't the crystal's.", "An elastically stable crystal can still have unstable vibrations.", "The values leave out spin–orbit coupling.", "The remaining notes are on the crystal's structure and ground state.", "With spin–orbit coupling a gap in r²SCAN is usually too narrow, so it needn't be nearer the real one than the gap without."], "values": {"bulk_modulus_GPa": 170, "shear_modulus_GPa": 67.7, "young_modulus_GPa": 179, "poisson_ratio": 0.32, "elastically_stable": true, "elastic_constants_GPa": {"C11": 246, "C12": 132, "C44": 76.0}, "density_g_per_cm3": 10.4, "hydrostatic_bulk_modulus_GPa": 170, "bulk_modulus_bounds_GPa": [170, 170], "shear_modulus_bounds_GPa": [67.0, 68.4], "universal_anisotropy_index": 0.1, "bulk_over_shear_modulus": 2.51, "young_moduli_along_x_y_z_GPa": [154, 154, 154], "linear_compressibilities_along_x_y_z_per_TPa": [1.96, 1.96, 1.96], "longitudinal_sound_speed_km_per_s": 5.01, "transverse_sound_speed_km_per_s": 2.56, "mean_sound_speed_km_per_s": 2.86, "debye_temperature_K": 319, "minimum_lattice_thermal_conductivity_W_per_m_K": 0.79}, "structure": {"cell": {"a": 6.123}, "sites": [["Zr", "4a", 0, 0, 0], ["Ir", "4c", 0.25, 0.25, 0.25], ["As", "4b", 0.5, 0.5, 0.5]], "relaxed_in": "r²SCAN", "starting_structure": "a calculated one from the Materials Project"}, "ground_state": {"method": "r²SCAN", "program": "dft", "energy_above_hull_meV_per_atom": 0, "magnetic_order": "none"}, "notes_on_the_results": {"notes": ["The remaining notes are on the crystal's structure and ground state.", "At its size, the gap in r²SCAN is typically 20 to 40% too narrow, by our tests, and can be under half the real one."]}, "run_times": {"this_property": ["r²SCAN relaxation in a fixed cell for the elastic constants, 2 runs (3 atoms, 1,024 k-points, 3 steps): 13 to 32 s each on 4 vCPUs."]}}